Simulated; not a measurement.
{"formula": "TiTaCAs", "space_group": "P-6m2", "property": "optical response and colour of a metal", "method": {"name": "r²SCAN", "program": "dft", "known_error": "In our tests on 21 metals, its reflectance near 633 nm missed the measured one by 4 percentage points in the median, but by 19 to 28 in copper, TiN and AuAl₂, and in an earlier test by 38 in VN."}, "notes": ["The spectrum is that of independent particles, without local fields or spin–orbit coupling. The free electrons' damping isn't calculated, but taken as 0.1 eV. The transitions between bands are smeared by 0.1 eV, and their lifetimes, which would smooth peaks and dips, are left out.", "A reflectance is a flat surface's at normal incidence, and the colour is that of its mirror reflection in daylight. They and ε are means over polarisations. The film is free-standing and has that mean ε, and the sunlight is AM1.5G. The sphere is far smaller than the wavelength, and a value for a range is a mean over photon energy.", "The lowest plasmon is taken as the first energy at which ε₁ rises through zero with an ε₂ under 2, or under 5 if that zero is sharp. The strongest peak of energy loss can lie far higher. Over 8 eV ε₁ often grazes zero, so the plasmon can be many eV wide, and another zero could have counted. Its energy hasn't been tested against measurement."], "values": {"unscreened_plasma_energy_of_free_electrons_eV": 2.52, "least_unscreened_plasma_energy_over_polarisations_eV": 2.33, "polarisation_of_plasmon_and_onset": "across c", "lowest_plasmon_eV": 21.54, "interband_onset_eV": null, "reflectance_percent": {"450 nm": 49, "550 nm": 48, "633 nm": 54, "650 nm": 55}, "permittivity_at_633_nm": {"ε1": 1.3, "ε2": 22}, "interband_ε2": {"0.5 eV": 57, "0.75 eV": 44, "1 eV": 38, "1.25 eV": 34, "1.5 eV": 29, "2 eV": 21, "3 eV": 14, "5 eV": 10}, "colour_CIELAB": {"L*": 76, "a*": 3, "b*": 2, "C*": 4}, "sunlight_absorbed_by_an_opaque_piece_percent": 45, "daylight_through_a_10_nm_film_percent": 25, "width_of_hyperbolic_range_eV": 0.0, "absorption_of_a_small_sphere_in_water_um2_per_um3": {"400 to 700 nm": 13, "700 to 1350 nm": 4.3}, "mean_interband_ε2_from_800_to_2500_nm": 39}, "structure": {"cell": {"a": 3.268, "c": 11.822}, "sites": [["Ti", "2g", 0, 0, 0.3487], ["Ta", "2h", "1/3", "2/3", 0.1565], ["C", "2i", "2/3", "1/3", 0.2551], ["As", "1a", 0, 0, 0], ["As", "1d", "1/3", "2/3", 0.5]], "relaxed_in": "r²SCAN", "starting_structure": "a calculated one from the Open Quantum Materials Database"}, "ground_state": {"method": "r²SCAN", "program": "dft", "energy_above_hull_meV_per_atom": 14, "magnetic_order": "none"}, "notes_on_the_results": {"notes": ["The free electrons' plasma energy is 2.52 eV (2.6 across c and 2.3 along c). The plasmon is given for light polarised across c, where the crystal conducts best. That polarisation's ε₁ first rises through zero at 0.59 eV, but with an ε₂ of 47 that is too damped to count as a plasmon. The lowest zero that is sharp, or has little loss, is the plasmon at 21.54 eV.", "For light polarised across c, the ε₂ of the transitions between bands is already over 1 at 0.3 eV, the lowest energy that is looked at, so no onset is given. A clear window, in which it stays under 1 just above the plasmon, is looked for only where the plasmon lies under 5 eV.", "At 633 nm, depending on the polarisation, it reflects 52% across c and 57% along c, a contrast of 4 points by the unrounded values.", "The absorption of a small sphere of it in water has no strong, clear peak between 0.5 and 5 eV, but rises to 48 μm² per μm³ by 5 eV. The sphere's plasmon needs ε₁ near −3.5 and a small ε₂.", "From 4.12 eV to 5.79 eV, ε₁ is negative for one polarisation and positive for another, and that is the widest of several such stretches. But to count as hyperbolic it has to be larger in size than ε₂ in both, and no such range is 0.05 eV wide. Within that stretch it comes nearest at 4.96 eV, where ε is −1.2 + 10i across c and 0.89 + 11i along c.", "The remaining notes are on the crystal's structure and ground state.", "The crystal lies 14 meV per atom above another structure of this formula, one from OQMD in space group P6_3mc."]}, "run_times": {"this_property": ["r²SCAN single point with independent-particle optics (8 atoms, 676 k-points, 100 bands, k·p interpolation between the k-points): 63 s on 4 vCPUs (AMD EPYC)."]}}